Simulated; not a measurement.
{"formula": "Ca3Zn3Te2O12", "space_group": "Ia-3d", "property": "point defect", "of": {"defect": "O vacancy"}, "method": {"name": "DD-RSH-CAM supercell at one k-point, with the atoms held where r²SCAN left them after a search in PBEsol, and corrected for its size", "program": "VASP 6.6.1, with our DFT code for the band gap and the permittivities, and pydefect 0.10.1 for the correction", "known_error": "Seven anion vacancies' levels were 0.2 eV from measured ones on average."}, "notes": ["Charges from +2 to 0 were calculated, in a supercell of 80 atoms whose images lie 10.9 Å apart. There, at one mean-value k-point, away from Γ, VASP relaxed seven defect structures with PBEsol, and then, with r²SCAN, the best at each charge that the defect held. A relaxation stops, often at its first step in the second functional, once it is predicted to gain under 4 meV more in the first or 8 meV in the second, and that gain is counted. One that runs out of steps may have up to 50 meV left. The size correction (after Kumagai and Oba) uses a static permittivity of 10.1.", "VASP then ran DD-RSH-CAM on three of the defect's structures and on the perfect cell, with the atoms held. Those are the states that were stable in r²SCAN or might become so, and the hybrid hasn't tested any other charge. The valence-band top is the perfect cell's highest level, moved by r²SCAN's step from its k-point to the true top, and the gap of 6.0 eV is DD-RSH-CAM's by our DFT code. These values leave out spin–orbit coupling, which hardly changes the ground state's gap. DD-RSH-CAM's share of exact exchange falls from 100% at short range to 28% at long range, which is the inverse of the crystal's electronic permittivity, and is half way between at 0.3 Å.", "The remaining notes are on the crystal's structure and ground state.", "The gap in r²SCAN is typically 20 to 30% too narrow, by our tests."], "caution": "Some of these results are doubtful; see the notes after them.", "structure": {"cell": {"a": 12.575}, "sites": [["Ca", "24c", 0.125, 0, 0.25], ["Zn", "24d", 0.375, 0, 0.25], ["Te", "16a", 0, 0, 0], ["O", "96h", 0.0268, 0.0499, 0.6429]], "relaxed_in": "r²SCAN", "starting_structure": "a measured one from the Crystallography Open Database"}, "values": {"host_band_gap_eV": 6.01, "stable_charges": [2, 1, 0], "further_charges_may_be_stable": true, "transition_levels": [{"charges": "+2/+1", "above_valence_band_eV": 3.36, "below_conduction_band_eV": 2.65}, {"charges": "+1/0", "above_valence_band_eV": 3.56, "below_conduction_band_eV": 2.45}]}, "ground_state": {"method": "r²SCAN", "program": "our DFT code", "energy_above_hull_meV_per_atom": 0, "magnetic_order": "none"}, "notes_on_the_results": {"notes": ["As the Fermi level rises through the gap, the defect's charge goes from +2 to +1, then 0. (+2/+1) lies 3.36 eV above the valence-band top and 2.65 eV below the conduction-band bottom. (+1/0) lies 3.56 eV above the valence-band top and 2.45 eV below the conduction-band bottom. No negative state was found to be stable in the gap.", "Counting from the valence-band top, the study from r²SCAN's energies, in HSE06's gap of 4.2 eV, has (+2/+1) at 2.03 eV; (+1/0) at 2.25 eV. That puts (+2/+1) 2.20 eV and (+1/0) 1.98 eV below HSE06's conduction-band bottom.", "At a charge of +2, its nearest Zn (at first 1.93 Å away) moves about 0.5 Å outwards, and its nearest Te (at first 1.93 Å away) moves about 0.25 Å outwards. At a charge of +1, with one unpaired electron and 91% of the atoms' spin on one Te and four O, its nearest Zn (at first 1.93 Å away) moves about 0.4 Å outwards, and its nearest Te (at first 1.93 Å away) moves about 0.05 Å outwards. At a charge of 0, its nearest Zn (at first 1.93 Å away) moves by under 0.05 Å on average, and its nearest Te (at first 1.93 Å away) moves about 0.2 Å inwards.", "At a charge of 0, DD-RSH-CAM leaves a force of 0.9 eV/Å, net of any in the perfect cell, on an atom, so that state might gain up to some tenths of an eV by relaxing.", "No run was made at a negative charge, since the search stops where PBEsol shows no level of the defect's own for more electrons, so such a state isn't ruled out.", "The charge +1 is stable by only 0.10 eV, which is within this method's error, so it may not be stable at all. In our tests on nine oxides of Zn, Cd or main-group metals, DD-RSH-CAM's gap was always wider than the measured one, by 0.7 eV on average. So this gap may be too wide, and levels may lie nearer one edge or both than is given."]}, "run_times": {"this_property": ["Our DFT code, r²SCAN DFPT permittivity and Born charges with their ground state (80 atoms, 3×3×3 k-mesh, further k-points of its own for the field's response): 63 s on 16 vCPUs (AMD EPYC).", "Our DFT code, RPA@r²SCAN dielectric matrix at one q-point with its ground state (80 atoms, 1 k-point, 4,148 empty bands, 100 eV screening cutoff): 8.2 min on 16 vCPUs (Intel Xeon).", "Our DFT code, DD-RSH-CAM single point (80 atoms, 2×2×2 k-mesh): 6.9 min on 32 vCPUs (Intel Xeon).", "Our DFT code, r²SCAN single point (80 atoms, 3×3×3 k-mesh): 11 s on 16 vCPUs (AMD EPYC).", "Our DFT code, HSE06 single point (80 atoms, 2×2×2 k-mesh): 2.8 min on 32 vCPUs (AMD EPYC).", "Our DFT code, r²SCAN single point with band energies (80 atoms, 3×3×3 k-mesh, bands at 4 k-points): 17 s on 16 vCPUs (AMD EPYC).", "Our DFT code, r²SCAN DFPT Γ-point phonons, permittivity and Born charges with their ground state (80 atoms, 3×3×3 k-mesh, further k-points of its own for the field's response): 24 min on 16 vCPUs (Intel Xeon).", "pydefect, finite-size charge corrections, 8 runs: 2 to 3 s each on 4 vCPUs, summing to 20 s.", "Its runs, timed or not, include those on the perfect crystal, and the semilocal search for the defect's structures."]}}